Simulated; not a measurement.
{"formula": "Li3Sc3HfS8", "space_group": "R-3m", "property": "effective masses", "method": {"name": "r²SCAN without spin–orbit coupling or phonons, as the bare bands' conductivity masses, averaged over each edge's carriers at 300 K", "program": "The DFT code and BoltzTraP2 26.3.1", "known_error": "In our tests against HSE06 with spin–orbit coupling, r²SCAN's mean masses were 8% off for the electrons of 12 semiconductors and 13% off for the holes of nine, which were mostly too light."}, "notes": ["A carrier's mass is the harmonic mean over directions.", "The distance to the next band is the least at one k-point, among the states within 0.1 eV of the edge.", "Spin–orbit coupling splits a degenerate valence top, and can make the holes' density-of-states mass lighter.", "The remaining notes are on the crystal's structure and ground state.", "The gap in r²SCAN is typically 20 to 30% too narrow, by our tests."], "values": {"electron_mass_mₑ": 0.73, "electron_masses_by_direction_mₑ": {"in the ab plane": 0.62, "along c": 1.1}, "electron_density_of_states_mass_mₑ": 0.76, "effective_density_of_conduction_states_at_300_K_per_cm3": 1.7e+19, "conduction_bottom_at": "Γ", "distance_to_the_next_conduction_band_eV": 0.06, "hole_mass_mₑ": 0.77, "hole_masses_by_direction_mₑ": {"in the ab plane": 0.63, "along c": 1.3}, "hole_density_of_states_mass_mₑ": 2.1, "effective_density_of_valence_states_at_300_K_per_cm3": 7.5e+19, "valence_top_at": "Γ", "distance_to_the_next_valence_band_eV": 0.0}, "structure": {"cell": {"a": 7.373, "c": 18.329}, "sites": [["Li", "9d", 0.5, 0, 0.5], ["Sc", "9e", 0.5, 0, 0], ["Hf", "3a", 0, 0, 0], ["S", "6c", 0, 0, 0.2538], ["S", "18h", 0.1643, 0.8357, 0.0787]], "relaxed_in": "r²SCAN", "starting_structure": "a calculated one from the Alexandria database"}, "ground_state": {"method": "r²SCAN", "program": "dft", "energy_above_hull_meV_per_atom": 3, "magnetic_order": "none"}, "notes_on_the_results": {"notes": ["Two bands meet at the valence top, to within 5 meV."]}, "run_times": {"this_property": ["r²SCAN single point with band energies (15 atoms, 3×3×3 k-mesh, bands at 32 k-points): 9 s on 4 vCPUs (AMD EPYC).", "r²SCAN single point with band energies, 5 runs (15 atoms, 3×3×3 k-mesh): from 12 s (bands at 161 k-points) to 19 s (bands at 320 k-points) on 16 vCPUs, summing to 82 s.", "BoltzTraP2, band interpolation and Boltzmann transport (15 atoms, 6 bands, 663 irreducible k-points): 15 s on 4 vCPUs (Intel Xeon).", "Together these used 23 vCPU-minutes."]}}